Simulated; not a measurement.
{"material": "amorphous Zr₀.₈Al₀.₂O₁.₉ on Ge", "family": "amorphous insulators on silicon, germanium and other cubic channels", "design": {"channel": "Ge", "host": "Zr", "guest": "Al", "share": 0.2, "nitrogen": 0}, "what": "one periodic stack of amorphous Zr₀.₈Al₀.₂O₁.₉ and Ge(001), with two interfaces", "formula": "Al8Zr32Ge88O92", "method": "A stack is periodic, with two abrupt interfaces on Ge(001), and has no native oxide, interlayer, hydrogen or fixed charge. The insulator has just enough extra anions to take the electrons of the faces' cut bonds. The insulator was melted and quenched between the faces by the learned potential PET-MAD, with every mass set to 25 u, under restraints that keep the channel whole, its back bonds free of anions, the anions apart and the film unpolarised. Then r²SCAN relaxed it for up to about eight steps at one k-point, with the channel's inner planes held, and lined up the two sides by the potentials at their atoms. The insulator's edges are medians over 6 cells of the glass alone, which PET-MAD quenched and r²SCAN relaxed. They are from PBE0 with 1/ε∞ of exact exchange, in one snapshot of PET-MAD's zero-point and 300 K vibrations. The channel's edges are HSE06's at r²SCAN's lattice, with the valence edge raised as spin–orbit coupling raises r²SCAN's. The code is our DFT code, but for the channel's lattice and spin–orbit shift and the glass's ε∞, which are VASP's.", "check_against_measurements": {"summary": "This method failed its check, against internal photoemission from one group on 12 channels and photoemission from seven groups on silicon. Between channels, a change in the insulator's conduction edge over the channel's valence edge was 0.68 eV off (root mean square), where 0.5 was allowed and predicting no change gives 0.70. A change of insulator was 0.69 eV off for electrons, against 0.64, and 0.87 for holes, against 0.92. Without silica, both were about twice as far off as predicting no change. Against internal photoemission, the conduction edges of insulators other than silica lay 0.5 eV too low on silicon, on average, and 0.5 eV too high on germanium. Barriers for holes were 0.7 eV too high on average, and Al₂O₃'s and HfO₂'s on silicon 0.9 to 2.3 eV too high. Nine of the alloy channels weren't compared, SiGe among them. The channel's gap, which the barrier for electrons subtracts, is unchecked, as are the density, the permittivity and the bonds.", "properties": {}}, "caveats": ["The potential feels no long-range field, and it sets where the ions near the interface end up, and so the interface's dipole. Melting eight pairs again in r²SCAN moved their mean barriers by up to 0.7 eV, and the standard errors leave that out.", "A stack has a gap if r²SCAN gives it over 0.3 eV at its one k-point. The others are averaged in, and the mean is unsound if they are the majority.", "By our own rule, a cell is partly crystallised if its cations' strongest Bragg peak is over half a perfect crystal's. Glassy ones have 0.15 to 0.4 of it, and some lie between.", "The hybrid's gaps of these glasses can miss those of real films by about 2 eV either way. Silica's is 9.9 eV against a measured 8.9 (Afanas'ev and Stesmans, 2000)."], "this_stack": {"electron_barrier_ev": 2.173, "hole_barrier_ev": 3.005, "r2scan_gap_at_one_k_point_ev": 0.864}, "mean_of_all_stacks": {"electron_barrier_ev": 2.214, "hole_barrier_ev": 2.964, "percent_with_a_gap": 90.0}, "partly_crystallised": false, "strongest_bragg_peak_of_the_cations": 0.243, "mean_atom_of_the_channel_faces": {"bonds_to_insulator_anions": 2.188, "bonds_to_insulator_cations": 0.0, "bonds_along_the_face": 0.0, "share_with_under_four_bonds": 0.0}, "largest_force_left_ev_angstrom": 0.043, "quench_ps": 13.8, "structure_from_learned_potential": {"lattice_angstrom": [[11.361, 0.0, 0.0], [0.0, 11.361, 0.0], [0.0, 0.0, 29.608]], "sites_fractional": [["Ge", 0.9896, 0.0005, 0.4708], ["Ge", 0.2784, 0.2882, 0.4815], ["Ge", 0.9961, 0.485, 0.4793], ["Ge", 0.2614, 0.8073, 0.4874], ["Ge", 0.4941, 0.0034, 0.4666], ["Ge", 0.7128, 0.2317, 0.4823], ["Ge", 0.4877, 0.5087, 0.4871], ["Ge", 0.7769, 0.7885, 0.4684], ["Ge", 0.1323, 0.3814, 0.4309], ["Ge", 0.3684, 0.1408, 0.4292], ["Ge", 0.1254, 0.8817, 0.4284], ["Ge", 0.3637, 0.6382, 0.4399], ["Ge", 0.6166, 0.3863, 0.4357], ["Ge", 0.864, 0.1377, 0.4317], ["Ge", 0.6261, 0.8812, 0.4228], ["Ge", 0.8819, 0.6247, 0.4323], ["Ge", 0.0028, 0.2536, 0.3853], ["Ge", 0.2515, 0.006, 0.3827], ["Ge", 0.0035, 0.7488, 0.3836], ["Ge", 0.2541, 0.5093, 0.3853], ["Ge", 0.5034, 0.2575, 0.384], ["Ge", 0.7544, 0.0084, 0.3809], ["Ge", 0.4947, 0.745, 0.3851], ["Ge", 0.7499, 0.5014, 0.3862], ["Ge", 0.125, 0.125, 0.3357], ["Ge", 0.375, 0.375, 0.3357], ["Ge", 0.125, 0.625, 0.3357], ["Ge", 0.375, 0.875, 0.3357], ["Ge", 0.625, 0.125, 0.3357], ["Ge", 0.875, 0.375, 0.3357], ["Ge", 0.625, 0.625, 0.3357], ["Ge", 0.875, 0.875, 0.3357], ["Ge", 0.0, 0.0, 0.2878], ["Ge", 0.25, 0.25, 0.2878], ["Ge", 0.0, 0.5, 0.2878], ["Ge", 0.25, 0.75, 0.2878], ["Ge", 0.5, 0.0, 0.2878], ["Ge", 0.75, 0.25, 0.2878], ["Ge", 0.5, 0.5, 0.2878], ["Ge", 0.75, 0.75, 0.2878], ["Ge", 0.125, 0.375, 0.2398], ["Ge", 0.375, 0.125, 0.2398], ["Ge", 0.125, 0.875, 0.2398], ["Ge", 0.375, 0.625, 0.2398], ["Ge", 0.625, 0.375, 0.2398], ["Ge", 0.875, 0.125, 0.2398], ["Ge", 0.625, 0.875, 0.2398], ["Ge", 0.875, 0.625, 0.2398], ["Ge", 0.0, 0.25, 0.1919], ["Ge", 0.25, 0.0, 0.1919], ["Ge", 0.0, 0.75, 0.1919], ["Ge", 0.25, 0.5, 0.1919], ["Ge", 0.5, 0.25, 0.1919], ["Ge", 0.75, 0.0, 0.1919], ["Ge", 0.5, 0.75, 0.1919], ["Ge", 0.75, 0.5, 0.1919], ["Ge", 0.125, 0.125, 0.1439], ["Ge", 0.375, 0.375, 0.1439], ["Ge", 0.125, 0.625, 0.1439], ["Ge", 0.375, 0.875, 0.1439], ["Ge", 0.625, 0.125, 0.1439], ["Ge", 0.875, 0.375, 0.1439], ["Ge", 0.625, 0.625, 0.1439], ["Ge", 0.875, 0.875, 0.1439], ["Ge", 0.0021, 0.9951, 0.0932], ["Ge", 0.2587, 0.2389, 0.0946], ["Ge", 0.0036, 0.4947, 0.0964], ["Ge", 0.2565, 0.7467, 0.098], ["Ge", 0.5071, 0.9898, 0.0955], ["Ge", 0.7582, 0.2421, 0.0945], ["Ge", 0.506, 0.4925, 0.0963], ["Ge", 0.752, 0.7525, 0.0932], ["Ge", 0.1263, 0.3616, 0.0502], ["Ge", 0.3751, 0.0981, 0.0475], ["Ge", 0.1398, 0.871, 0.05], ["Ge", 0.3821, 0.6215, 0.0518], ["Ge", 0.6332, 0.3694, 0.0492], ["Ge", 0.8695, 0.1072, 0.0419], ["Ge", 0.6284, 0.874, 0.0414], ["Ge", 0.8822, 0.6236, 0.0496], ["Ge", 0.9849, 0.2557, 0.0018], ["Ge", 0.2522, 0.9785, 0.9921], ["Ge", 0.0338, 0.7268, 0.0062], ["Ge", 0.2352, 0.5124, 0.0091], ["Ge", 0.5195, 0.2189, 0.0099], ["Ge", 0.7204, 0.0176, 0.9845], ["Ge", 0.4942, 0.7429, 0.9992], ["Ge", 0.7464, 0.5121, 0.0034], ["O", 0.9838, 0.9813, 0.5814], ["O", 0.7669, 0.8027, 0.7985], ["O", 0.0802, 0.8448, 0.6551], ["O", 0.6338, 0.6251, 0.9873], ["Zr", 0.891, 0.3876, 0.9188], ["O", 0.9458, 0.2189, 0.5781], ["O", 0.6205, 0.1369, 0.9753], ["O", 0.5319, 0.9393, 0.7411], ["O", 0.6616, 0.118, 0.6306], ["O", 0.201, 0.728, 0.8934], ["O", 0.8903, 0.0053, 0.8188], ["Zr", 0.8439, 0.0968, 0.6209], ["Zr", 0.2074, 0.7798, 0.7729], ["O", 0.419, 0.7313, 0.8475], ["Zr", 0.3692, 0.9175, 0.5774], ["O", 0.8192, 0.9112, 0.6369], ["Al", 0.8622, 0.3419, 0.556], ["Zr", 0.3548, 0.3129, 0.5869], ["O", 0.0729, 0.5469, 0.5244], ["Zr", 0.4358, 0.8363, 0.6959], ["O", 0.7024, 0.7316, 0.6], ["Zr", 0.2772, 0.0734, 0.7716], ["O", 0.7839, 0.3101, 0.8786], ["O", 0.8673, 0.4747, 0.5875], ["Zr", 0.1763, 0.557, 0.9055], ["O", 0.9221, 0.818, 0.8731], ["O", 0.6035, 0.7567, 0.69], ["O", 0.9789, 0.757, 0.5735], ["O", 0.7119, 0.7738, 0.5214], ["O", 0.0585, 0.0431, 0.8867], ["O", 0.4535, 0.4924, 0.7336], ["O", 0.0527, 0.4322, 0.6287], ["O", 0.8879, 0.8888, 0.4942], ["O", 0.4012, 0.9281, 0.6442], ["O", 0.7695, 0.0313, 0.562], ["O", 0.3387, 0.4798, 0.5952], ["O", 0.404, 0.6658, 0.6651], ["Zr", 0.7759, 0.9062, 0.8654], ["Zr", 0.6022, 0.12, 0.7496], ["O", 0.7555, 0.9737, 0.9288], ["O", 0.2846, 0.3781, 0.7776], ["Zr", 0.1078, 0.2982, 0.6688], ["O", 0.4124, 0.2905, 0.6552], ["O", 0.7935, 0.3009, 0.6466], ["Al", 0.0432, 0.0272, 0.8265], ["O", 0.2294, 0.9347, 0.9319], ["O", 0.1286, 0.6118, 0.9808], ["O", 0.2099, 0.841, 0.5433], ["O", 0.4839, 0.7064, 0.9383], ["Zr", 0.6297, 0.6066, 0.9154], ["Zr", 0.0422, 0.5854, 0.5893], ["O", 0.1296, 0.8918, 0.8199], ["O", 0.7318, 0.2614, 0.5401], ["O", 0.1931, 0.99, 0.6067], ["O", 0.2277, 0.2482, 0.5352], ["O", 0.6183, 0.9769, 0.8281], ["Zr", 0.202, 0.3038, 0.8307], ["Zr", 0.8578, 0.9281, 0.7564], ["Al", 0.0941, 0.86, 0.5925], ["Zr", 0.384, 0.3509, 0.9162], ["Al", 0.124, 0.1477, 0.9248], ["Zr", 0.1024, 0.1283, 0.5708], ["O", 0.2309, 0.6088, 0.7945], ["O", 0.3758, 0.8514, 0.982], ["O", 0.4079, 0.0836, 0.5639], ["Al", 0.3392, 0.6297, 0.6103], ["O", 0.007, 0.1304, 0.6581], ["O", 0.2849, 0.4797, 0.953], ["O", 0.5092, 0.2414, 0.8892], ["O", 0.9403, 0.6397, 0.6507], ["O", 0.0719, 0.4016, 0.8045], ["Al", 0.7043, 0.6705, 0.8222], ["O", 0.8774, 0.3705, 0.9893], ["O", 0.2271, 0.247, 0.9], ["O", 0.2008, 0.2373, 0.6163], ["O", 0.8832, 0.7871, 0.7145], ["O", 0.4185, 0.2986, 0.9768], ["Al", 0.5804, 0.7363, 0.5581], ["Zr", 0.8285, 0.8615, 0.568], ["Zr", 0.3713, 0.8276, 0.9086], ["O", 0.4612, 0.9702, 0.8987], ["O", 0.1262, 0.1439, 0.8046], ["O", 0.4186, 0.1501, 0.7433], ["Zr", 0.3901, 0.3209, 0.7203], ["O", 0.5784, 0.6645, 0.7871], ["Zr", 0.4139, 0.5741, 0.799], ["O", 0.228, 0.403, 0.699], ["O", 0.5872, 0.2706, 0.7134], ["O", 0.5338, 0.4607, 0.9071], ["O", 0.5987, 0.1099, 0.4948], ["Zr", 0.765, 0.744, 0.663], ["O", 0.155, 0.1046, 0.9801], ["O", 0.561, 0.5958, 0.5255], ["O", 0.0862, 0.0789, 0.5053], ["O", 0.5558, 0.9082, 0.564], ["O", 0.4263, 0.731, 0.5776], ["O", 0.0051, 0.2461, 0.9401], ["O", 0.606, 0.203, 0.8099], ["O", 0.3805, 0.9596, 0.8111], ["Zr", 0.6234, 0.3558, 0.8535], ["O", 0.0253, 0.9678, 0.7376], ["Zr", 0.5895, 0.0899, 0.5672], ["O", 0.1042, 0.6776, 0.7307], ["Zr", 0.5176, 0.841, 0.8017], ["O", 0.5016, 0.4367, 0.8175], ["O", 0.9018, 0.3751, 0.4995], ["Zr", 0.1361, 0.4829, 0.7522], ["O", 0.2593, 0.9183, 0.7274], ["O", 0.7763, 0.5176, 0.9421], ["O", 0.6691, 0.7534, 0.8736], ["O", 0.3836, 0.7476, 0.758], ["O", 0.5297, 0.2673, 0.582], ["Al", 0.0144, 0.7362, 0.6881], ["Zr", 0.8735, 0.4586, 0.6586], ["O", 0.5769, 0.4681, 0.64], ["Zr", 0.5537, 0.5762, 0.6885], ["O", 0.0026, 0.8085, 0.958], ["Zr", 0.0746, 0.8589, 0.9006], ["O", 0.0227, 0.4895, 0.8968], ["O", 0.9938, 0.4129, 0.711], ["O", 0.7437, 0.5686, 0.6872], ["O", 0.3418, 0.1795, 0.8248], ["O", 0.3927, 0.3843, 0.5067], ["O", 0.7561, 0.0489, 0.7307], ["O", 0.7095, 0.5361, 0.852], ["Zr", 0.6056, 0.2939, 0.6439], ["O", 0.2822, 0.4564, 0.8667], ["Zr", 0.124, 0.0081, 0.6825], ["O", 0.2014, 0.156, 0.7119], ["Zr", 0.483, 0.0928, 0.8515], ["O", 0.188, 0.6701, 0.6079], ["O", 0.391, 0.9034, 0.4964]]}, "structure_after_r2scan": {"lattice_angstrom": [[11.361, 0.0, 0.0], [0.0, 11.361, 0.0], [0.0, 0.0, 29.608]], "sites_fractional": [["Ge", 0.9852, 0.9989, 0.4708], ["Ge", 0.2759, 0.2878, 0.4815], ["Ge", 0.9924, 0.4856, 0.4791], ["Ge", 0.2587, 0.8087, 0.487], ["Ge", 0.4915, 0.0018, 0.4663], ["Ge", 0.7073, 0.2299, 0.4819], ["Ge", 0.4841, 0.5065, 0.4869], ["Ge", 0.773, 0.787, 0.4685], ["Ge", 0.1297, 0.3822, 0.4314], ["Ge", 0.3659, 0.1398, 0.4299], ["Ge", 0.122, 0.8823, 0.4286], ["Ge", 0.3613, 0.6379, 0.4408], ["Ge", 0.6132, 0.3855, 0.436], ["Ge", 0.8602, 0.1367, 0.4329], ["Ge", 0.6245, 0.8805, 0.4229], ["Ge", 0.8777, 0.6241, 0.4328], ["Ge", 0.0007, 0.2518, 0.3853], ["Ge", 0.2502, 0.0048, 0.3825], ["Ge", 0.0016, 0.7469, 0.3834], ["Ge", 0.2532, 0.5086, 0.3848], ["Ge", 0.5017, 0.2558, 0.3837], ["Ge", 0.7537, 0.0078, 0.3807], ["Ge", 0.4928, 0.7438, 0.3847], ["Ge", 0.7484, 0.4993, 0.3855], ["Ge", 0.125, 0.125, 0.3357], ["Ge", 0.375, 0.375, 0.3357], ["Ge", 0.125, 0.625, 0.3357], ["Ge", 0.375, 0.875, 0.3357], ["Ge", 0.625, 0.125, 0.3357], ["Ge", 0.875, 0.375, 0.3357], ["Ge", 0.625, 0.625, 0.3357], ["Ge", 0.875, 0.875, 0.3357], ["Ge", 0.0, 0.0, 0.2878], ["Ge", 0.25, 0.25, 0.2878], ["Ge", 0.0, 0.5, 0.2878], ["Ge", 0.25, 0.75, 0.2878], ["Ge", 0.5, 0.0, 0.2878], ["Ge", 0.75, 0.25, 0.2878], ["Ge", 0.5, 0.5, 0.2878], ["Ge", 0.75, 0.75, 0.2878], ["Ge", 0.125, 0.375, 0.2398], ["Ge", 0.375, 0.125, 0.2398], ["Ge", 0.125, 0.875, 0.2398], ["Ge", 0.375, 0.625, 0.2398], ["Ge", 0.625, 0.375, 0.2398], ["Ge", 0.875, 0.125, 0.2398], ["Ge", 0.625, 0.875, 0.2398], ["Ge", 0.875, 0.625, 0.2398], ["Ge", 0.0, 0.25, 0.1919], ["Ge", 0.25, 0.0, 0.1919], ["Ge", 0.0, 0.75, 0.1919], ["Ge", 0.25, 0.5, 0.1919], ["Ge", 0.5, 0.25, 0.1919], ["Ge", 0.75, 0.0, 0.1919], ["Ge", 0.5, 0.75, 0.1919], ["Ge", 0.75, 0.5, 0.1919], ["Ge", 0.125, 0.125, 0.1439], ["Ge", 0.375, 0.375, 0.1439], ["Ge", 0.125, 0.625, 0.1439], ["Ge", 0.375, 0.875, 0.1439], ["Ge", 0.625, 0.125, 0.1439], ["Ge", 0.875, 0.375, 0.1439], ["Ge", 0.625, 0.625, 0.1439], ["Ge", 0.875, 0.875, 0.1439], ["Ge", 0.0004, 0.9965, 0.094], ["Ge", 0.2572, 0.2399, 0.095], ["Ge", 0.0034, 0.495, 0.0968], ["Ge", 0.256, 0.7476, 0.0985], ["Ge", 0.5058, 0.9905, 0.0958], ["Ge", 0.7566, 0.2435, 0.0946], ["Ge", 0.505, 0.4932, 0.0968], ["Ge", 0.7515, 0.753, 0.094], ["Ge", 0.126, 0.3632, 0.0495], ["Ge", 0.3729, 0.0998, 0.0482], ["Ge", 0.138, 0.8725, 0.051], ["Ge", 0.3804, 0.6217, 0.052], ["Ge", 0.6312, 0.3711, 0.0488], ["Ge", 0.8678, 0.1081, 0.0418], ["Ge", 0.6262, 0.8726, 0.0418], ["Ge", 0.8805, 0.6236, 0.0502], ["Ge", 0.9789, 0.261, 0.0039], ["Ge", 0.2494, 0.9805, 0.9936], ["Ge", 0.0311, 0.7287, 0.0081], ["Ge", 0.2323, 0.5159, 0.0098], ["Ge", 0.5163, 0.2204, 0.011], ["Ge", 0.7157, 0.0182, 0.9858], ["Ge", 0.4916, 0.7429, 0.0003], ["Ge", 0.745, 0.5141, 0.0044], ["O", 0.9782, 0.9816, 0.5822], ["O", 0.7704, 0.7975, 0.8004], ["O", 0.0791, 0.8413, 0.6545], ["O", 0.6307, 0.6259, 0.9881], ["Zr", 0.8879, 0.3907, 0.92], ["O", 0.9424, 0.2174, 0.5781], ["O", 0.616, 0.1372, 0.9764], ["O", 0.5229, 0.9317, 0.7423], ["O", 0.6602, 0.1115, 0.6313], ["O", 0.1938, 0.7316, 0.8952], ["O", 0.8848, 0.0052, 0.8202], ["Zr", 0.8428, 0.0936, 0.6212], ["Zr", 0.1972, 0.7785, 0.775], ["O", 0.4086, 0.7308, 0.8494], ["Zr", 0.3662, 0.9135, 0.5785], ["O", 0.8156, 0.9088, 0.6372], ["Al", 0.8593, 0.3392, 0.5554], ["Zr", 0.3544, 0.3062, 0.5877], ["O", 0.0679, 0.5462, 0.525], ["Zr", 0.4289, 0.8275, 0.6974], ["O", 0.6985, 0.729, 0.6003], ["Zr", 0.2679, 0.0712, 0.7732], ["O", 0.7808, 0.3102, 0.8807], ["O", 0.8619, 0.4698, 0.5882], ["Zr", 0.1738, 0.5597, 0.9061], ["O", 0.9155, 0.82, 0.8766], ["O", 0.5983, 0.7531, 0.6903], ["O", 0.9766, 0.7573, 0.5737], ["O", 0.7071, 0.7736, 0.5216], ["O", 0.0527, 0.0463, 0.8894], ["O", 0.4559, 0.4847, 0.7353], ["O", 0.0468, 0.4284, 0.6291], ["O", 0.8854, 0.8854, 0.4944], ["O", 0.3858, 0.9181, 0.646], ["O", 0.7665, 0.0288, 0.5621], ["O", 0.344, 0.473, 0.5958], ["O", 0.4025, 0.6564, 0.6658], ["Zr", 0.7695, 0.9052, 0.8662], ["Zr", 0.5973, 0.1096, 0.7527], ["O", 0.749, 0.9734, 0.9298], ["O", 0.2842, 0.3884, 0.7801], ["Zr", 0.1012, 0.2962, 0.6694], ["O", 0.41, 0.2853, 0.6573], ["O", 0.7928, 0.2943, 0.6488], ["Al", 0.0363, 0.0306, 0.8293], ["O", 0.2258, 0.9365, 0.9337], ["O", 0.1258, 0.6152, 0.9819], ["O", 0.2086, 0.837, 0.5439], ["O", 0.4812, 0.7079, 0.9394], ["Zr", 0.6258, 0.6063, 0.9162], ["Zr", 0.0383, 0.5836, 0.5898], ["O", 0.1204, 0.8946, 0.8213], ["O", 0.7287, 0.259, 0.5396], ["O", 0.1879, 0.9898, 0.606], ["O", 0.2262, 0.2455, 0.5354], ["O", 0.6107, 0.9766, 0.8266], ["Zr", 0.1998, 0.306, 0.8323], ["Zr", 0.8576, 0.9236, 0.7575], ["Al", 0.0882, 0.8629, 0.5919], ["Zr", 0.3822, 0.3528, 0.9178], ["Al", 0.1195, 0.1516, 0.927], ["Zr", 0.0997, 0.1291, 0.5709], ["O", 0.2192, 0.6099, 0.7976], ["O", 0.3721, 0.8514, 0.9834], ["O", 0.4051, 0.0809, 0.5661], ["Al", 0.3388, 0.6227, 0.6108], ["O", 0.0068, 0.1266, 0.6582], ["O", 0.2832, 0.4838, 0.9539], ["O", 0.5032, 0.2399, 0.8904], ["O", 0.9364, 0.6373, 0.6505], ["O", 0.0673, 0.3976, 0.8047], ["Al", 0.6991, 0.6692, 0.8227], ["O", 0.8715, 0.3743, 0.9907], ["O", 0.2214, 0.2501, 0.9015], ["O", 0.1976, 0.2364, 0.6172], ["O", 0.8795, 0.7843, 0.7144], ["O", 0.4117, 0.2984, 0.9784], ["Al", 0.577, 0.733, 0.5585], ["Zr", 0.8244, 0.8593, 0.568], ["Zr", 0.3659, 0.8284, 0.9103], ["O", 0.4576, 0.9699, 0.8998], ["O", 0.1201, 0.1451, 0.8067], ["O", 0.4136, 0.1468, 0.7471], ["Zr", 0.3859, 0.3152, 0.7219], ["O", 0.5705, 0.6642, 0.7888], ["Zr", 0.4035, 0.5672, 0.7993], ["O", 0.2224, 0.3963, 0.7013], ["O", 0.5852, 0.2586, 0.7156], ["O", 0.5342, 0.4575, 0.9108], ["O", 0.5944, 0.1075, 0.4954], ["Zr", 0.7597, 0.7433, 0.6634], ["O", 0.1532, 0.1072, 0.9818], ["O", 0.557, 0.5934, 0.5259], ["O", 0.0827, 0.0737, 0.5064], ["O", 0.5514, 0.9054, 0.5651], ["O", 0.4235, 0.727, 0.5787], ["O", 0.0006, 0.2493, 0.9425], ["O", 0.6005, 0.2026, 0.8121], ["O", 0.3718, 0.9592, 0.8132], ["Zr", 0.6201, 0.3524, 0.855], ["O", 0.022, 0.9646, 0.7362], ["Zr", 0.5876, 0.0873, 0.5677], ["O", 0.0991, 0.6764, 0.7311], ["Zr", 0.5062, 0.837, 0.8037], ["O", 0.4963, 0.439, 0.8224], ["O", 0.8998, 0.3737, 0.4993], ["Zr", 0.1292, 0.4822, 0.7528], ["O", 0.2526, 0.9158, 0.7295], ["O", 0.7748, 0.5212, 0.9432], ["O", 0.6605, 0.7548, 0.8735], ["O", 0.3734, 0.7424, 0.7593], ["O", 0.5295, 0.2618, 0.5844], ["Al", 0.0104, 0.7341, 0.6877], ["Zr", 0.8676, 0.456, 0.6586], ["O", 0.5824, 0.4589, 0.6425], ["Zr", 0.5535, 0.5699, 0.6894], ["O", 0.9976, 0.8132, 0.9607], ["Zr", 0.0685, 0.8621, 0.9031], ["O", 0.0215, 0.4898, 0.8982], ["O", 0.9895, 0.4116, 0.7112], ["O", 0.742, 0.5684, 0.6889], ["O", 0.3345, 0.1811, 0.826], ["O", 0.392, 0.3804, 0.5068], ["O", 0.7502, 0.0397, 0.7324], ["O", 0.706, 0.5365, 0.8536], ["Zr", 0.6047, 0.2844, 0.6469], ["O", 0.2797, 0.4575, 0.8682], ["Zr", 0.126, 0.0041, 0.6821], ["O", 0.1987, 0.1529, 0.7135], ["Zr", 0.4759, 0.0921, 0.8523], ["O", 0.1867, 0.6561, 0.6093], ["O", 0.3892, 0.9026, 0.4969]]}, "definitions": "The barrier for holes is the channel's valence edge less the insulator's, and that for electrons is the insulator's conduction edge less the channel's. By our own rule, the glass's valence edge passes over one filled level for every 20 anions, which in oxides usually puts it 0.2 to 0.7 eV under the highest, and with nitrogen can put it further. Its conduction edge passes over up to as many empty levels that are spread over fewer than ten atoms.", "run_times": ["r²SCAN and HSE06 on the channel's crystal in our DFT code (8 atoms): 44 s on 16 vCPUs (Intel Xeon).", "melt, quench and vibrations of the glass with PET-MAD, 6 runs (116 atoms): 927 to 3,151 s each on 4 vCPUs (AMD EPYC, Intel Xeon).", "r²SCAN relaxation of the glass in our DFT code, 6 runs (116 atoms): 116 to 660 s each on 16 vCPUs (AMD EPYC, Intel Xeon).", "levels of the glass in our DFT code, once with HSE06 and twice with dielectric-dependent PBE0, 6 runs (116 atoms): 345 to 671 s each on 16 vCPUs (AMD EPYC, Intel Xeon).", "melt and quench of the insulator on the channel with PET-MAD, 10 runs (220 atoms): 418 to 1,483 s each on 16 vCPUs (AMD EPYC, Intel Xeon).", "r²SCAN relaxation of the stack in our DFT code, 10 runs (220 atoms): 241 to 523 s each on 16 vCPUs (Intel Xeon)."]}